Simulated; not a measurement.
{"formula": "Ba9Ge3N2", "space_group": "P-3m1", "property": "relaxed structure and formation energy", "method": {"name": "r²SCAN", "program": "dft", "known_error": "On alloys and other crystals with few anions or none in our tests, it missed measured formation enthalpies by 0.05 eV per atom and volumes by 1.5% on average. Its competing phases and elements may have used one too. Put on one zero, their energies agreed within 0.13 meV per atom in nine of ten, but about one magnetic run in fifty ended in another state."}, "notes": ["A learned potential took the relaxation's first steps, and DFT finished it. No distortion of lower symmetry was looked for, except any that an order of spins or orbitals brings, so the crystal may be unstable against one.", "The hull is built from a list of measured and predicted phases of these elements, in the same method. Most of those were relaxed by a learned potential and then loosely by DFT, which in a few left the potential's cell as it was.", "The states at the Fermi level are averaged over about 0.1 eV.", "A label such as Ba1 counts that element's sites, in the structure's order.", "The formation energy is relative to bcc Ba, diamond Ge and N₂ molecules.", "Our list of phases has no other structure of this formula, so none was compared."], "caution": "Some of these results are doubtful; see the notes after them.", "values": {"formation_energy_eV_per_atom": -0.584, "energy_above_hull_meV_per_atom": 56, "cohesive_energy_eV_per_atom": 3.41, "band_gap_eV": 0.0, "states_at_fermi_level_per_eV_per_atom": 0.18, "unenhanced_sommerfeld_coefficient_mJ_per_K2_per_mol_of_atoms": 0.42, "density_g_per_cm3": 5.17, "volume_Å3_per_atom": 34.02, "magnetic_order": "none", "dimensions_of_bonding": 3, "is_polar": false, "nearest_neighbours_Å": {"Ba–N": 2.51, "Ba–Ge": 3.82}, "neighbours": {"Ba1": "2 N at 2.82 Å (180° apart), 8 Ba (4 at 3.76 and 4 at 3.82 Å) and 4 Ge (2 at 3.82 and 2 at 3.85 Å)", "Ba2": "1 N at 2.51 Å, 4 Ba (2 at 3.70 and 2 at 3.76 Å) and 4 Ge (2 at 3.82, 1 at 3.83 and 1 at 3.84 Å)", "Ge1": "12 Ba (6 at 3.82 and 6 at 3.83 Å) [cuboctahedron]", "Ge2": "12 Ba (6 at 3.82, 3 at 3.84 and 3 at 3.85 Å) [cuboctahedron]", "N": "6 Ba (3 at 2.51 and 3 at 2.82 Å) [NBa₆ octahedron, uneven bonds, angles 85 to 95°]"}, "lowest_mixture_of_other_formulas": [{"formula": "Ba2Ge", "space_group": "Pnma", "share_of_atoms": 0.601, "formation_energy_eV_per_atom": -0.64, "structure_is_from": "the Materials Project"}, {"formula": "Ba12N7", "space_group": "P2/m", "share_of_atoms": 0.35, "formation_energy_eV_per_atom": -0.624, "structure_is_from": "our own calculations"}, {"formula": "Ba3Ge2N2", "space_group": "P2_1/m", "share_of_atoms": 0.048, "formation_energy_eV_per_atom": -0.759, "structure_is_from": "the Materials Project"}], "energy_above_that_mixture_meV_per_atom": 56}, "structure": {"cell": {"a": 7.638, "c": 9.426}, "sites": [["Ba", "3e", 0.5, 0, 0], ["Ba", "6i", 0.1721, 0.8279, 0.3263], ["Ge", "1a", 0, 0, 0], ["Ge", "2d", "1/3", "2/3", 0.6651], ["N", "2d", "1/3", "2/3", 0.1857]], "relaxed_in": "r²SCAN", "before_relaxation": {"source": "a guess, made by putting other elements into a known structure and scaling its cell", "space_group": "P-3m1", "cell": {"a": 7.715, "c": 9.512}, "sites": [["Ba", "3e", 0.5, 0, 0], ["Ba", "6i", 0.174, 0.826, 0.3238], ["Ge", "1a", 0, 0, 0], ["Ge", "2d", "1/3", "2/3", 0.6648], ["N", "2d", "1/3", "2/3", 0.1819]]}}, "notes_on_the_results": {"notes": ["No lower state came from starting with parallel or opposed spins.", "It has no gap, as the valence and conduction bands overlap, by at least 0.27 eV.", "Its bands, in r²SCAN, touch or overlap only slightly, and that functional can close a real gap."]}, "run_times": {"relaxation_and_ground_state": ["The learned potential PET-MAD, first guess at the structure, which DFT may not use (14 atoms): 14 s on 4 vCPUs (AMD EPYC).", "r²SCAN single point, 3 runs (14 atoms): from 19 s (100 k-points, light settings) to 28 s (18 k-points, spin-polarised) on 4 vCPUs (AMD EPYC), summing to 71 s.", "r²SCAN single point, 7 runs (spin-polarised, light settings): from 10 s (14 atoms, 100 k-points) to 27 s (28 atoms, 72 k-points) on 16 vCPUs (AMD EPYC), summing to 1.9 min.", "r²SCAN relaxation, 2 runs (14 atoms): 14 s (100 k-points, 6 steps) and 15 s (243 k-points, 3 steps) on 16 vCPUs (AMD EPYC).", "r²SCAN single point with band energies, 3 runs (14 atoms, 5×5×5 k-mesh): from 13 s (bands at 21 k-points) to 32 s (bands at 229 k-points) on 16 vCPUs (AMD EPYC), summing to 68 s.", "r²SCAN single point with band energies (14 atoms, 5×5×5 k-mesh, bands at 6 k-points): 19 s on 4 vCPUs (AMD EPYC).", "Together these used 63 vCPU-minutes."]}}